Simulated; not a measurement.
{"formula": "Ca2AlRhO5", "space_group": "Cmc2_1", "property": "spontaneous polarisation and its reversal", "method": {"name": "r²SCAN, by the Berry phase along a path from a relaxed non-polar structure, at 0 K", "program": "The DFT code, with our own scripts for that structure, the path, the branch and the barrier", "known_error": "In our tests on 22 ferroelectric phases, the polarisation at 0 K was typically 28% from the one measured at finite temperature and usually too high, by half or more in all five with barriers under 5 meV per atom. At worst it was 6.6 times the measured one in SrBi₂Ta₂O₉ and 3.5 times in Sn₂P₂S₆, or 1.9 and 2.3 times other published values, which we took up only after seeing those misses. No measurement tests the barrier or the field."}, "notes": ["The polarisation is the change from the reference, a non-polar structure halfway to the reversed crystal, on the one branch that the Berry phase follows over 6 points of a path from there to the crystal, which are interpolated and not relaxed. It is the charge that this route carries, and one that moves other atoms, or turns whole molecules, can give another size or the opposite sign.", "The reference was relaxed with its symmetry held, and is given with its own axes, origin and order of sites.", "The shifts of the crystal's sites run from the reference to the crystal, and are measured from the mean of the O atoms.", "The reference is the top of the path. Another route could be easier.", "The ideal field comes from the path's steepest slope of the energy against the polarisation, with the whole crystal turning over at once. Real crystals switch at far lower fields, by moving the walls between domains, if they don't break down first.", "Of three far references that were found, DFT was given only the two that a learned potential, PET-OMat, chose after relaxing each itself. No value here is the potential's.", "References were sought only in the crystal's primitive cell. An antipolar order that needs a larger cell wasn't tried, and could lie far lower, even below the crystal.", "The remaining notes are on the crystal's structure and ground state.", "In our tests on compounds of Rh, Ir, Pd, Pt or Au with oxygen or a halogen, the gap in r²SCAN was typically 30 to 50% narrower than HSE06's, which may itself be too wide."], "caution": "Some of these results are doubtful; see the notes after them.", "values": {"spontaneous_polarisation_μC_per_cm2": 61.2, "switching_barrier_upper_bound_meV_per_atom": 86.0, "polar_well_depth_upper_bound_meV_per_atom": 86.0, "ideal_switching_field_upper_bound_MV_per_cm": 39.0, "its_components_along_the_axes_μC_per_cm2": {"c": 61.1}, "quanta_between_branches_μC_per_cm2": {"c": 79.2}, "shifts_along_the_polarisation_Å": {"Ca1": 0.66, "Ca2": 0.05, "Al": 0.76, "Rh": 0.0, "O1": -0.05, "O2": 0.08, "O3": -0.17, "O4": 0.22, "O5": -0.08}, "reference_band_gap_eV": 1.35, "reference_energy_above_the_crystal_meV_per_atom": 86.0, "reference_structure": {"space_group": "Cmcm", "cell": {"a": 3.239, "b": 13.494, "c": 8.988}, "sites": [["Ca", "8f", 0, 0.3733, 0.0339], ["Al", "4c", 0, 0.0093, 0.25], ["Rh", "4c", 0, 0.7192, 0.25], ["O", "4a", 0, 0, 0], ["O", "4c", 0, 0.5648, 0.25], ["O", "4c", 0, 0.8781, 0.25], ["O", "8f", 0, 0.2118, 0.1106]]}}, "structure": {"cell": {"a": 3.201, "b": 12.64, "c": 10.121}, "sites": [["Ca", "4a", 0, 0.0968, 0], ["Ca", "4a", 0, 0.1476, 0.3717], ["Al", "4a", 0, 0.47, 0.2252], ["Rh", "4a", 0, 0.2164, 0.6502], ["O", "4a", 0, 0.0559, 0.6457], ["O", "4a", 0, 0.2743, 0.0187], ["O", "4a", 0, 0.3163, 0.2735], ["O", "4a", 0, 0.3845, 0.6722], ["O", "4a", 0, 0.4938, 0.8929]], "relaxed_in": "r²SCAN", "starting_structure": "a calculated one from the Alexandria database"}, "ground_state": {"method": "r²SCAN", "program": "dft", "energy_above_hull_meV_per_atom": 33, "magnetic_order": "none"}, "notes_on_the_results": {"notes": ["The path has a gap at every point that was calculated.", "The search went on to far references, which take a large shear, or a shift of over 1.2 Å for some atom or 0.56 Å as a root mean square. Their paths' values are printed only for comparison, since a real crystal may well not switch by so long a route.", "A far one, in space group Cccm, lies 259 meV per atom above the crystal. Its unrelaxed path's barrier is 259 meV per atom, and it carries 61.2 μC/cm²."]}, "run_times": {"this_property": ["r²SCAN relaxation, 6 runs (18 atoms): from 6 s (81 k-points, 8 steps) to 31 s (81 k-points, 11 steps) on 16 vCPUs, summing to 90 s.", "r²SCAN single point, 2 runs (18 atoms): 34 s (180 k-points) and 36 s (240 k-points) on 4 vCPUs (Intel Xeon).", "r²SCAN single point (18 atoms, 480 k-points): 21 s on 16 vCPUs (Intel Xeon).", "r²SCAN single point with band energies, 2 runs (18 atoms): 6 s (81 k-points, bands at 86 k-points) and 13 s (120 k-points, bands at 134 k-points) on 16 vCPUs (AMD EPYC).", "r²SCAN single point with band energies, 3 runs (18 atoms): from 12 s (81 k-points, bands at 19 k-points) to 29 s (120 k-points, bands at 11 k-points) on 4 vCPUs (Intel Xeon), summing to 53 s.", "r²SCAN single point with Berry-phase polarisation, 6 runs (18 atoms, 192 k-points): 27 to 54 s each on 4 vCPUs (Intel Xeon), summing to 4.3 min.", "r²SCAN single point with Berry-phase polarisation, 11 runs (18 atoms, 300 k-points): 8 to 31 s each on 16 vCPUs, summing to 3.5 min.", "The learned potential PET-OMat, screening of polarisation-switching paths (18 atoms, 3 paths): 21 s on 4 vCPUs (Intel Xeon).", "Together these used 2.0 vCPU-hours."]}}